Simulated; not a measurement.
{"property": "migration barrier of a dopant or an impurity", "host": "BeO", "host_structure": "wurtzite", "guest": "H", "defect": "interstitial H", "charge": -1, "unpaired_electrons": 0, "choice_of_charge": "A rough first look in r²SCAN tried the charges +1 and −1. This one was taken as the lowest of those over part of the gap. It needn't be the stable one at a given Fermi level.", "definition": "The highest point of the lowest path that was found on which the guest can travel without end in at least one direction, counted from the defect's lowest form (a form is a relaxed local minimum), at a fixed charge and spin. As for diffusion in equilibrium, the path needn't pass through that form, though a guest that starts there has to get out of it first. The guest may take a host atom's site while that atom stays beside it (within 3.3 Å for the lowest form, unless the path has a lower one, and about 4.6 Å on the way, or 0.3 Å more in the larger cell). It leaves out the energy to form the defect, and any trapping at others.", "method": "Plane-wave PAW DFT in our DFT code, on the host's r²SCAN lattice, with the supercell fixed and all atoms free. Forms were relaxed from many starts and joined by climbing-image elastic bands, in r²SCAN at 420 eV, in 144 sites with one mean-value k-point. The search then went on from its low forms and hops in 432 sites with the Γ point. In all it took 35 relaxations and 16 bands in r²SCAN. r²SCAN's barrier is from single points on the deciding structures, at 520 eV with one mean-value k-point. HSE06's adds to each of those the change from r²SCAN to HSE06 in the 144-site cell, where both relaxed the forms and the bands. HSE06 had no search of its own. The barrier has no spin polarisation. Single points at 420 eV, with the searches' k-points, then tested the lowest form and the highest saddle against r²SCAN's triplet and, if that lay under 2.5 eV above, against a start with opposite spins. Warnings about magnetism can come from those. A charged cell has a uniform background, and no correction, which would nearly cancel in a barrier. There is no zero-point, thermal, spin–orbit or added dispersion term.", "known_errors": "Against measured barriers of interstitials, r²SCAN missed 13 in covalent semiconductors, mostly silicon, by 0.11 eV on average (at worst 0.75 too low); 5 of H, Li and He in TiO₂, SnO₂ and In₂O₃ by 0.42 eV on average (at worst 1.15 too low); and 10 loosely measured ones, most in nitrides, by 0.43 eV on average (at worst 1.15 too low). HSE06 did about as well. None was of a halogen or in HfO₂, ZrO₂ or Al₂O₃, and a measured barrier can include trapping or be along a harder direction. The search can miss a lower form or path. A second one, with other random starts and twice the effort, moved 3 of 97 barriers by over 0.1 eV. VASP, on the same structures, came within 0.02 eV of 18 r²SCAN barriers of closed-shell defects in hosts with a gap, on average, and 0.11 at worst.", "migration_barrier_eV": {"r2SCAN": 1.37, "HSE06": 1.32}, "r2SCAN_barrier_is_for_travel": "within the (0 0 1) plane", "directions": {"about": "These are r²SCAN's as relaxed, and those by extent count from form A. Directions and planes are in the conventional cell, and stand for their equivalents, which together may span more dimensions than one path does. All but the lowest had a lighter search, and so are upper bounds.", "r2SCAN_barriers_by_extent_of_travel_eV": {"within the (0 0 1) plane": 1.37, "in all three dimensions": 1.69}}, "path": {"about": "Structures and energies here are r²SCAN's as relaxed, before the final single points, and energies count from form A. A letter stands for all of a form's copies by symmetry, and a hop may be taken either way. Up to five of the lowest forms are listed, with those on the path. Other atoms than those named may lie well off their sites.", "forms": {"A": {"r2SCAN_energy_eV": 0.0, "is": "H between the sites. Nearest to the guest are 3 Be at 1.42 to 1.43 Å and 6 O at 2.01 to 2.03 Å."}}, "hops": [{"hop": 1, "between": ["A", "A"], "largest_moves": "H by 2.7 Å", "r2SCAN_energies_along_it_eV": [0.0, 0.65, 1.2, 1.37, 1.24, 1.02, 0.47, 0.0], "is_the_highest": true}], "a_sequence_of_hops_that_repeats": [1], "at_the_highest_saddle": "Nearest to the guest are 2 Be at 1.27 to 1.45 Å and 2 O at 1.80 to 1.96 Å."}, "r2SCAN_as_relaxed_by_sites_in_the_supercell_eV": {"144": 1.36, "432": 1.37, "144, for the larger cell's form and saddle": 1.36}, "structures": {"about": "The cells are the host's r²SCAN ones. The atoms are those within 4.5 Å of the guest, in Å from it, as r²SCAN relaxed them. The saddle needn't lie beside the lowest form.", "space_group": "P6_3mc (186)", "conventional_cell_ang": [[2.69, 0.0, 0.0], [-1.345, 2.33, 0.0], [0.0, 0.0, 4.37]], "supercell_ang": [[0.0, 13.979, 0.0], [-12.106, 6.99, 0.0], [0.0, 0.0, 17.479]], "lowest_form": ["H 0.00 0.00 0.00", "Be 1.16 -0.67 -0.47", "Be 0.00 1.35 -0.47", "Be -1.17 -0.67 -0.47", "O 1.39 -0.80 1.22", "O 0.00 1.60 1.22", "O -1.39 -0.80 1.22", "O 1.45 0.84 -1.15", "O 0.00 -1.68 -1.15", "O -1.45 0.84 -1.15", "Be 0.00 -1.55 1.70", "Be -1.34 0.78 1.70", "Be 1.34 0.78 1.70", "Be 1.37 0.79 -2.74", "Be 0.00 -1.58 -2.74", "Be -1.37 0.79 -2.74", "Be 2.71 1.57 -0.54", "Be 0.00 -3.14 -0.54", "Be -2.72 1.57 -0.54", "O 2.68 -1.55 -1.04", "O 0.00 3.10 -1.04", "O -2.68 -1.55 -1.04", "O 2.69 1.55 1.13", "O 0.00 -3.11 1.13", "O -2.69 1.55 1.13", "Be 2.70 -1.56 1.68", "Be 0.00 3.12 1.68", "Be -2.71 -1.56 1.68", "O 1.35 -0.78 -3.26", "O 0.00 1.55 -3.26", "O -1.35 -0.78 -3.26", "O 0.00 -1.56 3.35", "O 1.35 0.78 3.35", "O -1.35 0.78 3.35", "Be 2.67 -1.54 -2.67", "Be 0.00 3.09 -2.67", "Be -2.68 -1.54 -2.67", "Be 4.01 -0.78 -0.52", "Be 2.68 -3.08 -0.52", "Be 1.33 3.86 -0.52", "Be -1.33 3.86 -0.52", "Be -2.68 -3.08 -0.52", "Be -4.01 -0.78 -0.52", "Be 1.35 -0.78 3.86", "Be -1.35 -0.78 3.86", "Be 0.00 1.56 3.86", "O 4.06 0.78 -1.05", "O 2.71 3.13 -1.05", "O 1.35 -3.91 -1.05", "O -1.35 -3.91 -1.05", "O -2.71 3.13 -1.05", "O -4.06 0.78 -1.06", "O 4.04 -0.78 1.14", "O 2.69 -3.11 1.14", "O 1.35 3.89 1.14", "O -1.35 3.89 1.14", "O -2.70 -3.12 1.14", "O -4.05 -0.78 1.14", "Be 4.03 0.78 1.66", "Be 2.69 3.10 1.66", "Be 1.34 -3.88 1.66", "Be -2.69 3.10 1.66", "Be -1.35 -3.88 1.66", "Be -4.03 0.78 1.66"], "highest_saddle": ["H 0.00 0.00 0.00", "Be -0.44 0.26 -1.16", "Be 0.65 -0.38 1.24", "O -0.73 0.42 1.58", "O 0.93 -0.54 -1.64", "O 0.77 -2.01 0.79", "O 2.12 0.34 0.79", "Be 0.79 -1.98 -0.88", "Be 2.11 0.31 -0.88", "O -1.90 -0.45 -1.43", "O -0.56 1.87 -1.43", "Be -2.00 -0.45 1.49", "Be -0.61 1.96 1.49", "Be -1.89 -1.97 -0.83", "Be 0.76 2.63 -0.83", "O -1.92 -1.98 0.83", "O 0.75 2.65 0.83", "Be -0.57 -2.75 1.35", "Be 2.10 1.87 1.35", "O -0.56 -2.77 -1.39", "O 2.12 1.87 -1.39", "O 0.83 -0.48 3.07", "Be -0.60 0.35 3.23", "Be 0.84 -0.49 -3.18", "Be -3.23 0.32 -0.83", "Be -1.90 2.64 -0.83", "O -3.28 0.33 0.82", "O -1.93 2.68 0.82", "Be -1.92 -0.46 -3.06", "Be -0.56 1.89 -3.06", "O -0.56 0.32 -3.60", "Be 2.10 -2.76 1.34", "Be 3.44 -0.44 1.34", "O 2.14 -2.80 -1.39", "O 3.49 -0.45 -1.39", "O -2.07 -0.53 3.14", "O -0.57 2.06 3.14", "O -3.25 1.88 -1.37", "Be -3.25 1.88 1.37", "O 3.46 -2.00 0.80", "Be 3.47 -2.00 -0.85", "O -0.58 -2.77 3.01", "O 2.11 1.89 3.01", "Be 0.77 -1.98 3.54", "Be 2.10 0.32 3.54", "Be -0.56 -2.78 -3.04", "Be 2.13 1.88 -3.04", "O 0.78 -2.05 -3.64", "O 2.17 0.35 -3.64", "O -0.58 -4.32 0.81", "O 3.45 2.66 0.81", "Be -0.57 -4.32 -0.84", "Be 3.46 2.65 -0.84", "O -3.25 -2.77 -1.37", "O 0.77 4.20 -1.37", "Be -3.26 -2.77 1.36", "Be 0.77 4.21 1.36"]}, "warnings_in_any_run_including_those_set_aside": {"cutoff_below_recommended": "The cutoff of 420 eV is below the recommended 500 eV."}, "run_times": ["a first look at one charge, with several r²SCAN relaxations side by side, in our DFT code (145 atoms): 170 s on 16 vCPUs (AMD EPYC).", "a stretch of the search, which is many r²SCAN relaxations and elastic bands, in our DFT code, 2 runs (145 to 433 atoms): 1,142 to 1,282 s each on 16 vCPUs (AMD EPYC).", "r²SCAN single point, in our DFT code, 2 runs (145 atoms): 16 to 20 s each on 16 vCPUs (AMD EPYC).", "r²SCAN single point, at the higher cutoff and on the finer mesh, in our DFT code, 2 runs (433 atoms): 75 to 93 s each on 16 vCPUs (AMD EPYC).", "relaxations in r²SCAN and then in HSE06, in our DFT code (145 atoms): 69 s on 16 vCPUs (AMD EPYC).", "elastic bands in r²SCAN and then in HSE06, with their ends' relaxations, in our DFT code (145 atoms): 421 s on 16 vCPUs (AMD EPYC).", "HSE06 single point, in our DFT code (145 atoms): 50 s on 16 vCPUs (AMD EPYC).", "r²SCAN single points that test a closed shell against spin-polarised states, in our DFT code, 3 runs (145 to 433 atoms): 45 to 194 s each on 16 vCPUs (AMD EPYC)."]}